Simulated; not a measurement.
{"formula": "Ca13Zn2", "space_group": "P-1", "property": "plasma frequency and Fermi velocity", "method": {"name": "r²SCAN", "program": "The DFT code and BoltzTraP2 26.3.1", "known_error": "In our tests on 28 metals, its plasma frequencies missed the measured ones by 13% in the median and were mostly too high, most of all in the magnets Fe and FeSn, at 1.7 and 2.6 times the measured."}, "notes": ["BoltzTraP2 interpolated the bands from 4370 irreducible k-points. The sums over the Fermi surface are at 300 K, without spin–orbit coupling. The plasma frequency is Drude's, unscreened. All electrons are taken to have one mean free path λ, which isn't calculated. Correlations that make electrons heavier are left out.", "These are the figures of the magnetic order that is given, and can change much with that order.", "The remaining notes are on the crystal's structure and ground state.", "r²SCAN can give a metal moments that are too large, or that the real one lacks, and can choose the wrong order."], "values": {"plasma_frequency_eV": 1.98, "rms_fermi_velocity_1e5_m_per_s": 2.57, "resistivity_times_mean_free_path_1e-16_ohm_m2": 35.4, "lowest_plasma_frequency_eV": 1.81, "highest_plasma_frequency_eV": 2.23, "resistivity_times_mean_free_path_along_best_axis_1e-16_ohm_m2": 29.0, "resistivity_times_mean_free_path_along_worst_axis_1e-16_ohm_m2": 41.0, "spin_polarisation_of_current_percent": 13}, "structure": {"cell": {"a": 7.265, "b": 8.926, "c": 10.084, "alpha": 64.4, "beta": 81.79, "gamma": 79.08}, "sites": [["Ca", "1a", 0, 0, 0], ["Ca", "2i", 0.0311, 0.1935, 0.3422], ["Ca", "2i", 0.1738, 0.6683, 0.3587], ["Ca", "2i", 0.2365, 0.5709, 0.0202], ["Ca", "2i", 0.2876, 0.3569, 0.7531], ["Ca", "2i", 0.4575, 0.0784, 0.1427], ["Ca", "2i", 0.4906, 0.7707, 0.5749], ["Zn", "2i", 0.1957, 0.0644, 0.6712]], "relaxed_in": "r²SCAN", "starting_structure": "a calculated one from the Alexandria database"}, "ground_state": {"method": "r²SCAN", "program": "dft", "energy_above_hull_meV_per_atom": 36, "magnetic_order": "ferromagnetic", "kind_of_order_is_decided_in_this_method": false}, "notes_on_the_results": {"notes": ["The plasma frequency is 2.23 eV at 25° from [11−1], 1.89 at 4° from [1−11] and 1.81 at 3° from [1−1−1], with a root mean square of 1.98.", "The resistivity times λ is 29.0 × 10⁻¹⁶ Ω m² at 23° from [110], 38.5 at 26° from [1−11] and 41.0 at 11° from c, with a harmonic mean of 35.4.", "The mean plasma frequency is 1.49 eV for the spin of the positive moments and 1.31 eV for the spin of the negative moments, which add in squares. In these sums the two spins have 0.45 and 0.42 states per eV and atom, with root-mean-square velocities of 2.69 and 2.44 × 10⁵ m/s. With one relaxation time, the current's spin polarisation is 13%, in favour of the spin of the positive moments."]}, "run_times": {"this_property": ["r²SCAN single point with band energies, 15 runs (15 atoms, 175 k-points, spin-polarised): from 1.9 min (bands at 197 k-points) to 7.9 min (bands at 728 k-points) on 16 vCPUs, summing to 58 min.", "BoltzTraP2, band interpolation and Boltzmann transport, 4 runs (15 atoms): from 3 s (21 bands, 71 irreducible k-points) to 16 s (23 bands, 1,458 irreducible k-points) on 4 vCPUs (AMD EPYC), summing to 27 s.", "BoltzTraP2, band interpolation and Boltzmann transport (15 atoms, 23 bands, 4,370 irreducible k-points): 49 s on 32 vCPUs (Intel Xeon).", "Together these used 16 vCPU-hours."]}}